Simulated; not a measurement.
{"formula": "ZrRh3", "space_group": "Pm-3m", "property": "the elastic constants, and the bulk, shear and Young's moduli, in a hybrid", "method": {"name": "small strains in a hybrid, starting from the crystal as relaxed in r²SCAN0", "program": "dft", "run_in": "r²SCAN0", "as_run": ["The DFT code strained the relaxed crystal in r²SCAN0. Its stresses are corrected for a coarse k-mesh by runs of r²SCAN. r²SCAN has next to no gap there, so that correction is rough. With unscreened exchange a metal's shear constants may be further off."], "in_general": "The crystal is strained slightly along each independent direction, in the hybrid that relaxed it and its own magnetic order. Each cell's atoms are relaxed on a coarse k-mesh, and r²SCAN's change of stress on a fine one corrects for that, except in a magnetic or correlated insulator, or where a strain nearly closes r²SCAN's gap. The moduli are Hill's means at 0 K. The DFT code relaxes the crystal and each strained cell's atoms, and gives the stresses. Our own scripts combine them and fit the constants.", "caveats": ["Those differ slightly, which adds to the error of any difference between the runs, and can by itself fail a check."]}, "caution": "Some of these results are doubtful; see the notes after them.", "structure": {"cell": {"a": 3.898}, "sites": [["Zr", "1a", 0, 0, 0], ["Rh", "3c", 0, 0.5, 0.5]], "relaxed_in": "r²SCAN0", "starting_structure": "a measured one from the Crystallography Open Database"}, "values": {"bulk_modulus_in_GPa": 250, "shear_modulus_in_GPa": 142, "Young's_modulus_in_GPa": 358}, "notes_on_the_results": {"notes": ["The DFT code strained the relaxed crystal in r²SCAN0. Its stresses are corrected for a coarse k-mesh by runs of r²SCAN. r²SCAN has next to no gap there, so that correction is rough. With unscreened exchange a metal's shear constants may be further off.", "Elastic constants in GPa (atoms relaxed under strains of about 2%): C₁₁ = 392, C₁₂ = 180, C₄₄ = 172.", "A polycrystal, by Hill's mean: bulk modulus 250 GPa, shear modulus 142 GPa, Young's modulus 358 GPa, Poisson's ratio 0.26.", "With 686 k-points on the coarse mesh in place of 500, the bulk and shear moduli are 251 and 140 GPa, and single strains' stiffnesses move by up to 3%.", "Held at the hybrid's lattice and not its own, and with its atoms relaxed, r²SCAN gives a bulk modulus of 257 GPa and a shear modulus of 130 GPa."], "on_the_method": {"caveats": ["With 686 k-points on the coarse mesh in place of 500, the bulk and shear moduli are 251 and 140 GPa, and single strains' stiffnesses move by up to 3%."]}}, "run_times": {"this_calculation": ["r²SCAN relaxation in a fixed cell for the elastic constants, 3 runs (4 atoms, 19×19×19 k-mesh, 1 step): 7 to 18 s each on 16 vCPUs, summing to 42 s.", "r²SCAN0 relaxation in a fixed cell for the elastic constants, 2 runs (4 atoms, 500 k-points, 1 step): 60 s to 3.1 min each on 16 vCPUs (AMD EPYC).", "r²SCAN single point for the elastic constants, 4 runs (4 atoms): from 4 s (500 k-points) to 5 s (686 k-points) on 4 vCPUs (AMD EPYC), summing to 18 s.", "r²SCAN single point for the elastic constants, 2 runs (4 atoms, 19×19×19 k-mesh): 11 to 19 s each on 16 vCPUs.", "r²SCAN0 single point for the elastic constants, 2 runs (4 atoms, 686 k-points): 55 to 88 s each on 16 vCPUs.", "Together these used 2.1 vCPU-hours."]}}